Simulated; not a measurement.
{"step": "N• + H₂ → N–H + H", "site": "a dangling bond on N, backed by three Ga", "place": "1.0 Å into the GaN from interface 2, the N face, (000-1), of GaN under SiO₂", "stack": "SiO₂ on the polar faces of GaN", "series": ["the step X• + H₂ → X–H + H (X is the site's own atom), at the dangling bonds in a stack of SiO₂ on the polar faces of GaN"], "model": "The clean cell has 266 atoms and is 11.5 × 11.5 Å in the plane. It repeats 12 Å of GaN and 13 Å of amorphous SiO₂, with no vacuum. In the plane the GaN has r²SCAN's lattice constant (a = 3.184 Å). The film is one small, fully bonded network of about 2.3 g/cm³, which stands in for the glass. Interface 1 has 12 Ga–O bonds to the film. Interface 2 has seven N–Si and four N–Ga bonds to the film, with four Ga atoms in the film beside it. Both faces' bonding was chosen by counting electrons, to fill every bond and to offset the crystal's polarisation. The cell has one threefold Ga atom and three threefold O atoms. The cell is one of 48 networks that were annealed by switching bonds under a model of springs, with six H atoms on chosen sorts of site. The learned potential PET-MAD relaxed the lowest, and r²SCAN chose among eight for a low energy, a clean gap, a small field in the channel and a usual density. The cell was aged until 47 anneals and pushes with PET-MAD proposed nothing that r²SCAN put 0.01 eV lower. r²SCAN then relaxed its atoms and its period. A real interface has many local structures, and this is only one.", "method": "Plane-wave PAW DFT in our DFT code, with waves that fade out about a cutoff of 510 eV and end at 561, the one k-point (¼, ¼, ¼) and 0.01 eV of Gaussian smearing. A model of springs sketched routes for this step, with its possible partners and the sides from which they meet. PET-MAD and another learned potential followed those, and proposed 3 routes. The meta-GGA r²SCAN took a single point at each one's top, and relaxed the ends of the lowest 2, with all atoms free in a fixed lattice. It ran a climbing-image nudged elastic band of five inner images on 1 of them. The screened hybrid HSE06 then relaxed that route's ends and band again. The values in the double range-separated hybrid HISS and the long-range corrected hybrid LC-ωPBE are single points on HSE06's structures. The values in r²SCAN+rVV10 and the GGA RPBE are single points on r²SCAN's structures. The periodic images of each stage's fitted dipole are removed by this study's own model of layered dielectrics. Every functional's start, top and end were solved with a search for lower electronic states. This is one step at one site of one model, and another mechanism can be lower. The energies have no vibrations, tunnelling or temperature.", "known_errors": "Against 10 measured activation energies of H₂'s reaction with dangling bonds and of the H's loss, with zero-point terms, HSE06 was 0.35 eV off on average (16% of their size). That missed our marks, but beat predicting no change between like cases. The others' mean misses were: HISS 0.36 eV (17%), r²SCAN 0.39 eV (18%). At the Si and Ge of a channel, its barriers counted from H₂ in the gas were on average 0.33 eV too low (21%), and its energies to free an H atom 0.48 eV too high (18%). Some of the measured barriers count from H₂ dissolved in the oxide, which could move that first error by 0.1 eV (6%) either way. Those are all in Si, SiGe, SiC or SiO₂, and no other material's, passivant's or step's energy was checked. In 162 cases drawn at random, a wider search from another seed found a top over 0.1 eV lower in r²SCAN for 11, by up to 1.05 eV (65% of its barrier). In 124 cases, VASP's r²SCAN barrier on the same structures differed by 0.01 eV on average (0.9%). A site alone was relaxed once from the clean stack's structure, with no search for lower forms. ", "notes": ["In r²SCAN another route's start, with the reactants placed otherwise, lies 0.75 eV under this one's, so the barrier from there is that much higher.", "In r²SCAN another route's end, with the products placed otherwise, lies 0.19 eV under this one's, so the barrier from there is that much higher."], "conventions": "The reaction energy is the end's less the start's. Each is this route's own local minimum, with the reactants or the products side by side, and their lowest form can lie well under it. Atoms keep their numbers in the clean stack, but for added ones and the site's own H, which follow those, and z runs across the layers. Each near atom is given in one periodic image, so a bond may cross the cell's edge. An IAO charge is an atom's charge in our DFT code's intrinsic atomic orbitals.", "bonds_in_HSE06": {"broken": ["H267–H268"], "formed": ["N4–H267"]}, "barrier_eV": {"HSE06": 0.39, "HISS": 0.55, "LC-ωPBE": 0.5, "r²SCAN": 0.38, "r²SCAN+rVV10": 0.37, "RPBE": 0.28}, "reverse_barrier_eV": {"HSE06": 1.03, "HISS": 1.17, "LC-ωPBE": 1.22, "r²SCAN": 0.91, "r²SCAN+rVV10": 0.92, "RPBE": 0.74}, "reaction_energy_eV": {"HSE06": -0.63, "HISS": -0.63, "LC-ωPBE": -0.72, "r²SCAN": -0.54, "r²SCAN+rVV10": -0.55, "RPBE": -0.45}, "eV over the neutral dangling bond alone and H₂ in the gas": {"start": {"HSE06": 0.79, "HISS": 0.75, "LC-ωPBE": 0.81, "r²SCAN": 0.72, "r²SCAN+rVV10": 0.61, "RPBE": 1.08}, "top": {"HSE06": 1.19, "HISS": 1.3, "LC-ωPBE": 1.31, "r²SCAN": 1.09, "r²SCAN+rVV10": 0.98, "RPBE": 1.36}, "end": {"HSE06": 0.16, "HISS": 0.13, "LC-ωPBE": 0.09, "r²SCAN": 0.18, "r²SCAN+rVV10": 0.06, "RPBE": 0.63}}, "eV over the neutral passivated site alone and a free H atom": {"start": {"HSE06": 0.95, "HISS": 0.96, "LC-ωPBE": 1.06, "r²SCAN": 0.65, "r²SCAN+rVV10": 0.58, "RPBE": 0.87}, "top": {"HSE06": 1.34, "HISS": 1.5, "LC-ωPBE": 1.56, "r²SCAN": 1.03, "r²SCAN+rVV10": 0.96, "RPBE": 1.15}, "end": {"HSE06": 0.31, "HISS": 0.33, "LC-ωPBE": 0.34, "r²SCAN": 0.11, "r²SCAN+rVV10": 0.04, "RPBE": 0.42}}, "reaction_energy_between_the_separated_parts_eV": {"HSE06": -0.15, "HISS": -0.2, "LC-ωPBE": -0.25, "r²SCAN": 0.06, "r²SCAN+rVV10": 0.03, "RPBE": 0.21}, "agreement_of_the_functionals": {"spread_of_the_barrier": "0.27 eV, or 69% of HSE06's barrier", "all_give_the_reaction_energy_one_sign": true}, "paths": {"HSE06": {"distance_along_it_angstrom": [0.0, 0.5, 1.16, 1.68, 2.14, 2.62, 3.05], "uncorrected_energy_eV": [0.0, 0.02, 0.19, 0.39, -0.34, -0.6, -0.63], "lengths_angstrom": {"N4–H267": [2.52, 2.25, 1.9, 1.46, 1.03, 1.02, 1.02], "H267–H268": [0.74, 0.74, 0.75, 0.83, 1.39, 1.9, 2.25]}}, "r²SCAN": {"distance_along_it_angstrom": [0.0, 0.52, 1.09, 1.6, 2.01, 2.51, 2.96], "uncorrected_energy_eV": [0.0, 0.03, 0.19, 0.38, -0.21, -0.49, -0.54], "lengths_angstrom": {"N4–H267": [2.47, 2.2, 1.9, 1.47, 1.05, 1.02, 1.02], "H267–H268": [0.74, 0.74, 0.75, 0.83, 1.33, 1.86, 2.26]}}}, "hydrogen's_vibrations_in_r²SCAN": {"moving_atoms_with_all_others_held": ["H267", "H268"], "harmonic_modes_per_cm": {"start": [327, 501, 573, 672, 801, 4371], "top": ["784i", 520, 788, 879, 1102, 2503], "end": [270, 535, 608, 952, 1043, 3300], "H₂ in the gas": [4437]}, "zero_point_energy_to_add_eV": {"barrier": {"H": -0.09, "D": -0.064}, "top_over_H₂_in_the_gas": {"H": 0.08, "D": 0.06}, "reverse_barrier": {"H": -0.057, "D": -0.04}, "reaction_energy": {"H": -0.033, "D": -0.023}}}, "rates": {"about": "Estimates as (kT/h) exp(−barrier/kT), with any zero-point term above, and with no entropy or tunnelling. They are for atoms that already lie as at that end, so the supply of a reactant isn't in them. A barrier under 0.15 eV has none, nor has a path with no top between its ends, or an end that is held or that lies over a dip. The isotope ratio is from the harmonic partition functions of the modes above. An error of 0.1 eV is a factor of 18 at 125 °C, and of 6 at 400 °C.", "forward at 125 °C": {"log10_per_second": {"HSE06": 9.1, "HISS": 7.1, "LC-ωPBE": 7.7, "r²SCAN": 9.2, "r²SCAN+rVV10": 9.4, "RPBE": 10.5}, "spread_in_decades": 3.4, "rate_over_that_with_D_for_every_moving_H": 3.0}, "forward at 400 °C": {"log10_per_second": {"HSE06": 10.9, "HISS": 9.7, "LC-ωPBE": 10.1, "r²SCAN": 11.0, "r²SCAN+rVV10": 11.1, "RPBE": 11.7}, "spread_in_decades": 2.0, "rate_over_that_with_D_for_every_moving_H": 2.3}, "reverse at 125 °C": {"log10_per_second": {"HSE06": 0.6, "HISS": -1.2, "LC-ωPBE": -1.8, "r²SCAN": 2.1, "r²SCAN+rVV10": 2.0, "RPBE": 4.3}, "spread_in_decades": 6.1, "rate_over_that_with_D_for_every_moving_H": 2.1}, "reverse at 400 °C": {"log10_per_second": {"HSE06": 5.9, "HISS": 4.8, "LC-ωPBE": 4.4, "r²SCAN": 6.8, "r²SCAN+rVV10": 6.7, "RPBE": 8.0}, "spread_in_decades": 3.6, "rate_over_that_with_D_for_every_moving_H": 1.8}}, "electrons_in_HSE06": {"gap of GaN, eV": 3.21, "start": {"iao_charges": {"H267": -0.05, "H268": 0.08, "N4": -0.58}, "hirshfeld_spins": {"N4": 0.75}, "localised orbitals over the valence edge of GaN": [{"eV": 2.36, "spin": "down", "filling": 0.0, "largest_shares": {"N4": 0.67}}]}, "top": {"iao_charges": {"H267": 0.1, "H268": 0.06, "N4": -0.68}, "hirshfeld_spins": {"N4": 0.52, "H268": 0.17}, "localised orbitals over the valence edge of GaN": [{"eV": -0.26, "spin": "up", "filling": 1.0, "largest_shares": {"N4": 0.12, "O170": 0.1, "H268": 0.07, "O158": 0.07}}, {"eV": 2.39, "spin": "down", "filling": 0.0, "largest_shares": {"N4": 0.43, "H268": 0.21, "H267": 0.09}}]}, "end": {"iao_charges": {"H267": 0.31, "H268": 0.02, "N4": -0.83}, "hirshfeld_spins": {"H268": 0.6}, "localised orbitals over the valence edge of GaN": [{"eV": 0.39, "spin": "up", "filling": 1.0, "largest_shares": {"H268": 0.49, "O162": 0.17}}, {"eV": 4.92, "spin": "down", "filling": 0.0, "largest_shares": {"H268": 0.27, "Ga136": 0.04}}]}}, "ends_in_HSE06": {"start": [{"atom": "H267", "bonds_angstrom": {"H268": 0.742}}, {"atom": "H268", "bonds_angstrom": {"H267": 0.742}}, {"atom": "N4", "bonds_angstrom": {"Ga17": 1.904, "Ga20": 1.906, "Ga18": 1.91}, "bond_angles_degrees": [114.1, 117.3, 121.3]}], "end": [{"atom": "H267", "bonds_angstrom": {"N4": 1.019}}, {"atom": "H268", "bonds_angstrom": {}}, {"atom": "N4", "bonds_angstrom": {"H267": 1.019, "Ga18": 1.912, "Ga20": 1.913, "Ga17": 1.916}, "bond_angles_degrees": [101.7, 103.8, 106.8, 111.4, 114.6, 116.7]}]}, "near_atoms_in_HSE06_angstrom": {"start": {"H268": [-0.87, 0.19, -0.55], "H267": [-0.46, -0.2, -0.07], "O170": [1.3, 1.56, -0.89], "N4": [0.87, -0.74, 2.0], "H175": [-2.26, -0.06, 0.77], "Si209": [0.11, 2.38, -0.25], "O213": [0.07, -2.26, -0.26], "O162": [-1.34, 2.14, -0.83], "Si186": [1.13, -1.63, -1.4], "Ga18": [-0.48, 0.58, 2.29], "O171": [2.26, -0.79, -0.6], "O244": [0.18, -0.96, -2.51], "N2": [-2.24, 0.03, 1.79], "Ga169": [2.89, 0.95, -0.31], "Si205": [-1.39, -2.86, 0.02], "O167": [-2.54, -1.9, -0.5], "Ga17": [0.5, -2.6, 2.22], "Ga20": [2.67, -0.25, 2.38], "N33": [-0.46, 0.54, 4.25], "N32": [0.46, -2.56, 4.23], "Ga49": [0.87, -0.76, 4.88], "N35": [2.65, -0.25, 4.32]}, "top, those over 0.1 Å from the start": {"H268": [0.0, 0.0, 0.0], "H267": [0.42, -0.36, 0.62], "O213": [0.08, -2.31, -0.34], "O162": [-1.33, 1.93, -0.71], "Ga18": [-0.49, 0.6, 2.39], "O171": [2.31, -0.83, -0.7]}, "end, those over 0.1 Å from the start": {"H268": [-0.71, 0.09, -0.39], "H267": [0.99, -0.71, 0.85], "N4": [0.9, -0.73, 1.87], "O213": [0.05, -2.18, -0.32], "O162": [-1.34, 2.05, -0.78]}}, "run_times": ["r²SCAN relaxation in our DFT code (266 atoms): 59 s on 16 vCPUs (AMD EPYC).", "r²SCAN single point with a search for lower states in our DFT code, 5 runs (265 to 267 atoms): 203 to 316 s each on 16 vCPUs (AMD EPYC, Intel Xeon).", "sketches of the reaction's routes from a model of springs: 4 s on 2 vCPUs (AMD EPYC).", "searches for saddles and their ends with a learned potential, and not DFT (267 atoms): 36 s on one shared H100.", "r²SCAN single point in our DFT code, 3 runs (267 atoms): 111 to 219 s each on 16 vCPUs (AMD EPYC, Intel Xeon).", "r²SCAN relaxation of a reaction's end in our DFT code, 5 runs (265 to 267 atoms): 183 to 588 s each on 16 vCPUs (AMD EPYC, Intel Xeon).", "search of the reaction's routes with the learned potential PET-MAD (267 atoms): 1,497 s on 16 vCPUs (AMD EPYC).", "r²SCAN elastic band in our DFT code (267 atoms): 1,076 s on 32 vCPUs (AMD EPYC).", "HSE06 relaxation in our DFT code (266 atoms): 371 s on 16 vCPUs (AMD EPYC).", "HSE06 single point with a search for lower states in our DFT code, 5 runs (265 to 267 atoms): 38 to 47 s each on one H200.", "HSE06 relaxation of a reaction's end in our DFT code, 3 runs (265 to 267 atoms): 25 to 30 s each on one H200.", "HSE06 elastic band in our DFT code (267 atoms): 193 s on one H200.", "HISS single point with a search for lower states in our DFT code, 5 runs (265 to 267 atoms): 52 to 93 s each on one H200.", "RPBE single point with a search for lower states in our DFT code, 5 runs (265 to 267 atoms): 166 to 356 s each on 16 vCPUs (AMD EPYC, Intel Xeon).", "r²SCAN+rVV10 single point with a search for lower states in our DFT code, 5 runs (265 to 267 atoms): 202 to 460 s each on 16 vCPUs (AMD EPYC, Intel Xeon).", "LC-ωPBE single point with a search for lower states in our DFT code, 5 runs (265 to 267 atoms): 75 to 103 s each on one H200.", "r²SCAN displacements of hydrogen in our DFT code, 3 runs (267 atoms): 613 to 1,631 s each on 16 vCPUs (AMD EPYC, Intel Xeon)."]}